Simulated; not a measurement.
{"formula": "Pb3Pa2Se8", "space_group": "C2/m", "property": "Bader charges", "method": {"name": "r²SCAN+rVV10, with Bader's analysis of the density", "program": "our DFT code", "known_error": "In our tests on over 100 crystals, our DFT code's and VASP's mean charges of an element differed by 0.01 e in the median, and by about 0.3 e at most, in perchlorates, where our DFT code's match a calculation with all the electrons."}, "notes": ["Sites are numbered by element in the order of the structure's list, and are given only where an element's atoms differ by 0.05 e or more.", "A Bader charge is not an oxidation state: in a salt it's usually smaller, and in an alloy it also counts how the atoms share the space.", "Our own script averages the atoms' charges, and gives any maximum of the density on a bond between two like atoms of a non-metal or metalloid to those atoms.", "The values leave out spin–orbit coupling.", "The remaining notes are on the crystal's structure and ground state.", "Few compounds of Pa have been made, so a missing competing phase is likelier than usual.", "The ground state's two gaps alone don't show whether spin–orbit coupling has inverted the bands.", "Without spin–orbit coupling, the gap in r²SCAN+rVV10 of a compound of Pb, Bi or Po can be far wider than the real one, as it is in PbTe and Bi₂Te₃.", "With spin–orbit coupling a gap in r²SCAN+rVV10 is usually too narrow, unless the bands are inverted, so it needn't be nearer the real one than the gap without."], "values": {"mean_charges_e": {"Pb": 0.96, "Pa": 2.13, "Se": -0.89}, "charges_of_unlike_sites_e": {"Pb1": 1.03, "Pb2": 0.93, "Se1": -0.87, "Se2": -0.82, "Se3": -0.94}, "mean_basin_volumes_Å3": {"Pb": 25.6, "Pa": 20.6, "Se": 35.8}}, "structure": {"cell": {"a": 14.749, "b": 8.49, "c": 6.87, "beta": 108.21}, "sites": [["Pb", "2a", 0, 0, 0], ["Pb", "4h", 0, 0.2583, 0.5], ["Pa", "4i", 0.2555, 0, 0.5187], ["Se", "4i", 0.1368, 0, 0.7471], ["Se", "4i", 0.3638, 0, 0.27], ["Se", "8j", 0.1432, 0.2379, 0.2623]], "relaxed_in": "r²SCAN+rVV10", "starting_structure": "a calculated one from the Alexandria database"}, "ground_state": {"method": "r²SCAN+rVV10", "program": "our DFT code", "energy_above_hull_meV_per_atom": 74, "magnetic_order": "none"}, "run_times": {"this_property": ["Our DFT code, r²SCAN+rVV10 single point with Bader charges (13 atoms, 120 k-points): 40 s on 16 vCPUs (Intel Xeon)."]}}